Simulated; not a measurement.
{"formula": "ZrTa2W", "space_group": "P4/mmm", "property": "relaxed structure and formation energy", "method": {"name": "r²SCAN", "program": "dft", "known_error": "On alloys and other crystals with few anions or none in our tests, it missed measured formation enthalpies by 0.05 eV per atom and volumes by 1.5% on average. Its competing phases and elements may have used any of our builds. Put on one zero, their energies agreed within 0.13 meV per atom in nine of ten, but about one magnetic run in fifty ended in another state."}, "notes": ["A learned potential took the relaxation's first steps, and DFT finished it. No distortion of lower symmetry was looked for, except any that an order of spins or orbitals brings, so the crystal may be unstable against one.", "The values with spin–orbit coupling rest on a further run, with no atom moved. All the others leave it out.", "The hull is built from a list of measured and predicted phases of these elements, in the same method. Most of those were relaxed by a learned potential and then loosely by DFT, which in a few left the potential's cell as it was.", "In our tests the cohesive energies of 22 transition metals missed by 0.4 eV per atom on average, and a compound carries its elements' errors in proportion.", "The states at the Fermi level are averaged over about 0.1 eV.", "The formation energy is relative to ω-Zr (lower in r²SCAN than its usual form), bcc Ta and bcc W.", "Our list of phases has no other structure of this formula, so none was compared."], "values": {"formation_energy_eV_per_atom": 0.06, "energy_above_hull_meV_per_atom": 120, "cohesive_energy_eV_per_atom": 7.33, "band_gap_eV": 0.0, "states_at_fermi_level_per_eV_per_atom": 1.34, "unenhanced_sommerfeld_coefficient_mJ_per_K2_per_mol_of_atoms": 3.16, "density_g_per_cm3": 14.2, "volume_Å3_per_atom": 18.63, "magnetic_order": "none", "formation_energy_with_spin_orbit_eV_per_atom": 0.06, "band_gap_with_spin_orbit_eV": 0.0, "states_at_fermi_level_with_spin_orbit_per_eV_per_atom": 1.22, "dimensions_of_bonding": 3, "is_polar": false, "nearest_neighbours_Å": {"Ta–W": 2.78, "Zr–Ta": 3.02}, "neighbours": {"Zr": "8 Ta at 3.02 Å, 4 Zr at 3.26 Å and 2 W at 3.50 Å", "Ta": "4 W at 2.78 Å, 4 Zr at 3.02 Å and 5 Ta (1 at 3.09 and 4 at 3.26 Å)", "W": "8 Ta at 2.78 Å, 4 W at 3.26 Å and 2 Zr at 3.50 Å"}, "lowest_mixture_of_other_formulas": [{"formula": "Ta3W", "space_group": "Immm", "share_of_atoms": 0.667, "formation_energy_eV_per_atom": -0.064, "structure_is_from": "Alexandria"}, {"formula": "Zr", "share_of_atoms": 0.208}, {"formula": "ZrW2", "space_group": "Fd-3m", "share_of_atoms": 0.125, "formation_energy_eV_per_atom": -0.135, "structure_is_from": "the Materials Project"}], "energy_above_that_mixture_meV_per_atom": 120}, "structure": {"cell": {"a": 3.261, "c": 7.005}, "sites": [["Zr", "1a", 0, 0, 0], ["Ta", "2h", 0.5, 0.5, 0.2794], ["W", "1b", 0, 0, 0.5]], "relaxed_in": "r²SCAN", "before_relaxation": {"source": "a calculated one from the Alexandria database", "space_group": "P4/mmm", "cell": {"a": 3.274, "c": 7.001}, "sites": [["Zr", "1a", 0, 0, 0], ["Ta", "2h", 0.5, 0.5, 0.2771], ["W", "1b", 0, 0, 0.5]]}}, "notes_on_the_results": {"notes": ["No lower state came from starting with parallel or opposed spins."]}, "run_times": {"relaxation_and_ground_state": ["The learned potential PET-MAD, first guess at the structure, which DFT may not use (4 atoms): 12 s on 4 vCPUs (Intel Xeon).", "r²SCAN single point, 17 runs: from 5 s (4 atoms, 432 k-points, light settings) to 17 s (8 atoms, 216 k-points, spin-polarised, light settings) on 4 vCPUs, summing to 2.6 min.", "r²SCAN relaxation (4 atoms, 486 k-points, 4 steps): 8 s on 4 vCPUs (AMD EPYC).", "r²SCAN relaxation (4 atoms, 2,800 k-points, 5 steps): 11 s on 16 vCPUs (AMD EPYC).", "r²SCAN single point with band energies (4 atoms, 576 k-points, bands at 270 k-points): 12 s on 4 vCPUs (AMD EPYC).", "r²SCAN single point with density of states (4 atoms, 2,000 k-points): 18 s on 4 vCPUs (AMD EPYC).", "r²SCAN+SOC single point with density of states (4 atoms, 2,000 k-points): 15 s on 16 vCPUs (AMD EPYC).", "Together these used 21 vCPU-minutes."]}}